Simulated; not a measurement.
{"formula": "Ti(IO3)4", "space_group": "P-1", "property": "refractive index and optical absorption", "method": {"name": "r²SCAN by independent particles, moved to HSE06's gap, without excitons, local fields, phonons or spin–orbit coupling", "program": "dft", "known_error": "In our tests on 54 crystals with direct gaps over 1.2 eV, it missed the refractive index measured below the gap by 3% on average, while Abbe numbers were about a quarter too high, and absorption near the edge was often only half the measured."}, "notes": ["Local fields would lower the index and the absorption most for light polarised perpendicular to its chains. If p, d or f levels of I form a band edge, spin–orbit coupling mixes them, which can brighten a weak or forbidden transition, though not one that parity forbids, and can shrink the spread between polarisations.", "The onsets share the error of HSE06's gap. In our tests on 25 oxides of early transition metals to which it gave 2 to 4 eV, HSE06 missed the measured gap, mostly an edge of absorption, by 0.4 eV on average, and was usually too wide.", "Coordinates of k are in the reciprocal axes of the conventional cell.", "The remaining notes are on the crystal's structure and ground state.", "The gap in r²SCAN is typically 20 to 30% too narrow, by our tests."], "values": {"refractive_index_at_long_wavelengths": 2.1, "electronic_permittivity": 4.43, "refractive_index_at_589_nm": 2.18, "refractive_index_at_589_nm_by_polarisation": {"at 27° from b": 2.06, "at 30° from c": 2.18, "at 21° from a": 2.3}, "birefringence_at_long_wavelengths": 0.211, "birefringence_at_589_nm": 0.246, "abbe_number": 19, "onset_of_direct_absorption_at_1_per_μm_eV": 4.07, "onset_above_band_gap_eV": 0.28, "onset_of_direct_absorption_at_10_per_μm_eV": 4.19, "direct_absorption_at_589_nm_per_μm": 0, "efficiency_of_an_ideal_solar_cell_0.5_μm_thick_by_direct_absorption_percent": 0.0}, "structure": {"cell": {"a": 5.38, "b": 6.813, "c": 7.521, "alpha": 89.91, "beta": 75.39, "gamma": 77.88}, "sites": [["Ti", "1a", 0, 0, 0], ["I", "2i", 0.0761, 0.3149, 0.3216], ["I", "2i", 0.4818, 0.2611, 0.7768], ["O", "2i", 0.0621, 0.738, 0.872], ["O", "2i", 0.1551, 0.4423, 0.6124], ["O", "2i", 0.262, 0.9036, 0.1304], ["O", "2i", 0.2751, 0.0743, 0.7991], ["O", "2i", 0.3389, 0.8005, 0.4557], ["O", "2i", 0.3483, 0.4045, 0.1828]], "relaxed_in": "r²SCAN", "starting_structure": "a calculated one from the Open Quantum Materials Database"}, "ground_state": {"method": "r²SCAN", "program": "dft", "energy_above_hull_meV_per_atom": 0, "magnetic_order": "none"}, "notes_on_the_results": {"notes": ["Every transition is moved up by 0.98 eV, which makes the least direct gap 3.86 eV, as in HSE06. The band gap in HSE06 is 3.79 eV, and without phonons nothing is absorbed between the two.", "The transition across r²SCAN's least direct gap, at the zone-boundary point k = (0, 0.5, −0.5), is forbidden or nearly so: its Kane energy 2|p|²/m is under 0.01 eV. The first transition at that point whose mean Kane energy is 1 eV or more lies 0.45 eV higher.", "Some polarisation reaches 1 per μm at 4.04 eV, and at 4.15 eV all of them do, a spread of 0.11 eV. The first polarisation lies at 20° from a and the last nearly perpendicular to the ac plane, 76° apart.", "Up to 11 eV, the mean ε₂, smoothed, has a peak of 6.0 at 6.4 eV."]}, "run_times": {"this_property": ["HSE06 single point with band energies (17 atoms, 45 k-points, bands at 11 k-points): 34 s on 16 vCPUs (AMD EPYC).", "r²SCAN single point with independent-particle optics, 2 runs (17 atoms, 72 k-points): 14 s (1 k-point for the optics, 33 empty bands) and 3.1 min (60 empty bands) on 16 vCPUs (AMD EPYC).", "Together these used 63 vCPU-minutes."]}}